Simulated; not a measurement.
{"formula": "Ag2Te2O7", "space_group": "Imma", "property": "point defect", "of": {"defect": "Ag vacancy", "site": ["Ag", "4a", 0, 0, 0]}, "method": {"name": "r²SCAN supercell at one k-point, searched from several starting structures in PBEsol, corrected for its size, and set against HSE06's band edges", "program": "VASP 6.6.1, with our DFT code for the band edges and the permittivity, and pydefect 0.10.1 for the correction", "known_error": "This sort of defect wasn't checked systematically, but donors' levels deeper than 0.1 eV were 0.4 eV from measured ones on average, and anion vacancies' 0.6 eV; formation energies were 0.5 eV off for Schottky and Frenkel pairs, nearly all in halides, and a like calculation of neutral oxygen vacancies was 0.8 eV off; those tests had no host whose gap r²SCAN closes."}, "notes": ["The values leave out spin–orbit coupling.", "The remaining notes are on the crystal's structure and ground state.", "r²SCAN puts Cu's and Ag's filled d levels too high, so such a compound's gap is typically 0.8 to 1.5 eV too narrow, and can close."], "caution": "Some of these results are doubtful; see the notes after them.", "structure": {"cell": {"a": 7.299, "b": 10.229, "c": 7.578}, "sites": [["Ag", "4a", 0, 0, 0], ["Ag", "4c", 0.25, 0.25, 0.25], ["Te", "4b", 0, 0, 0.5], ["Te", "4d", 0.25, 0.25, 0.75], ["O", "4e", 0, 0.25, 0.8394], ["O", "8h", 0, 0.0837, 0.2826], ["O", "16j", 0.2023, 0.1205, 0.5731]], "relaxed_in": "r²SCAN", "starting_structure": "a calculated one from the Materials Project"}, "values": {"stable_charges": null, "transition_levels": null, "formation_energy_with_fermi_level_at_valence_band_top_eV": null, "formation_energy_with_fermi_level_in_mid_gap_eV": null}, "ground_state": {"method": "r²SCAN", "program": "our DFT code", "energy_above_hull_meV_per_atom": 0, "magnetic_order": "none"}, "notes_on_the_results": {"notes": ["Charges from +1 to −1 were calculated, in a supercell of 88 atoms whose images lie 10.5 Å apart. There, at one mean-value k-point, away from Γ, VASP relaxed ten defect structures with PBEsol, and then, with r²SCAN, the best at each charge that the defect held. A relaxation stops, often at its first step in the second functional, once it is predicted to gain under 4 meV more in the first or 8 meV in the second, and that gain is counted. One that runs out of steps may have up to 50 meV left. The size correction (after Kumagai and Oba) uses a static permittivity of 11.9 to 15.7 by axis, from our DFT code's perturbation theory with r²SCAN. That functional gives this crystal next to no gap, so the permittivity is a rough one, from a coarse k-mesh that avoids the points of high symmetry, and with the response to a field in HSE06. Of two sites it is on the one that is lowest at a charge of −1, by 0.18 eV in PBEsol. Its other charges were started only there, and on another site its levels may differ.", "At the supercell's k-point the perfect crystal's gap is only 0.16 eV in r²SCAN, which is too narrow for this study to tell a defect's own levels from the bands'. The numbers below may rest on a band's state, or lack a localised one. So they are printed only as calculated, and, whatever is said below, none counts as a value.", "The band edges are HSE06's, by our DFT code, 0.7 eV apart. Aligned by the mean electrostatic potential, HSE06's valence-band top lies 0.84 eV below r²SCAN's, and its conduction-band bottom 0.15 eV below r²SCAN's, whose bands overlap by 0.03 eV with the supercell's settings. Since its bands meet or nearly do, r²SCAN's edges needn't be the same states as HSE06's, so whatever rests on them is rough. Unless it is said below, a deep level stays put while those edges move, so its depth changes by that edge's shift.", "The defect's levels aren't settled, since the perfect crystal itself gains by the distortion that the defect sets off.", "What follows is what came out all the same, and none of it is settled. Started from the distortion around one of the defect's states, the perfect supercell falls by 0.45 eV in PBEsol, and each state's energy may hold a gain of that kind. As the Fermi level rises through the gap, the defect's charge goes from +1 to 0. (+1/0) isn't settled: at a charge of 0, not every starting structure settled in the search for a distortion that traps its electron. It isn't known whether the defect can turn negative. At a charge of +1 the hole has a wide orbital made of the band's own states, so that hole's energy is counted from the valence-band top, and moves with it from r²SCAN to HSE06.", "At a charge of +1, its 6 nearest O (at first 2.31 to 2.56 Å away) move about 0.1 Å outwards.", "Formation energy, not settled: 2.02 eV with the Fermi level in mid-gap (1.69 eV at the valence-band top and 2.19 eV or less at the conduction-band bottom), with a chemical potential, counted from the element at 0 K, of −0.28 eV for Ag, in equilibrium with solid Te₂O₅ from the Materials Project and solid AgTeO₃ from the Materials Project. By these energies the crystal can't form from O₂ at 1000 K and 1 bar (−1.10 eV for O), so the growth that needs the least of that gas is taken, whether or not it is the best.", "These further numbers aren't settled. A state at a charge of −1 isn't counted, since some of the charge is in a band. If it is counted, then by r²SCAN's own states, at +1 and −1, (+1/−1) lies 0.30 eV above the valence-band top. A carrier in a wide orbital is counted from its band edge there, and moves with it from r²SCAN to HSE06. The energy of so spread an electron depends on the cell. At its one k-point, the perfect crystal's lowest empty level lies 0.14 eV above the conduction-band bottom. The energy of so spread a hole depends on the cell. At its one k-point, the perfect crystal's highest filled level lies 0.04 eV below the valence-band top. The formation energy in mid-gap is then 1.95 eV, under the conditions of growth that favour the defect most. With a calculated band mass of 20 free-electron masses, a hydrogen-like model would bind the electron at a charge of 0 by roughly 1.4 eV, though it doesn't hold for so tight an orbit.", "With so narrow a gap in r²SCAN the bands are far from parabolic, so the band mass is rough, and so is a shallow level's depth.", "The remaining notes are on the crystal's structure and ground state.", "Spin–orbit coupling takes the ground state's density of states at the Fermi level from 0.09 to 0.04 per eV per atom."]}, "run_times": {"this_property": ["Our DFT code, r²SCAN single point (22 atoms, 45 k-points): 8 s on 4 vCPUs (AMD EPYC).", "Our DFT code, HSE06 single point with band energies, 2 runs (22 atoms, 4×4×4 k-mesh, bands at 4 k-points): 2.8 to 3.4 min each on 16 vCPUs (AMD EPYC).", "Our DFT code, HSE06 single point (22 atoms, 4×4×4 k-mesh): 84 s on 16 vCPUs (AMD EPYC).", "Our DFT code, r²SCAN single point with band energies (22 atoms, 4×4×4 k-mesh, bands at 4 k-points): 18 s on 4 vCPUs (AMD EPYC).", "Our DFT code, r²SCAN DFPT permittivity and Born charges with their ground state, stopped by an error (22 atoms, 3×3×3 k-mesh): 4.1 min on 16 vCPUs (AMD EPYC).", "Our DFT code, HSE06 DFPT permittivity and Born charges with their ground state (22 atoms, 3×3×3 k-mesh): 20 min on 32 vCPUs (AMD EPYC).", "Our DFT code, r²SCAN DFPT Γ-point phonons with their ground state (22 atoms, 3×3×3 k-mesh): 24 min on 16 vCPUs (AMD EPYC).", "pydefect, finite-size charge corrections, 8 runs: 2 to 4 s each on 4 vCPUs, summing to 19 s.", "Its runs, timed or not, include those on the perfect crystal, and any on an element, but not those behind its hull of competing phases."]}}